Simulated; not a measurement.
{"series": "Hf0.5Zr0.5O2 with n Y on cation sites and n P on cation sites, in a cell of 32 formula units, stress-free", "what_changes": "the number n", "about": "These values are gathered from the members' own records, and the series may have further members that aren't given here. A pair of members is compared in the methods that have both. The methods disagree on it if two put it in opposite orders, each by more than any stated margin, and it's otherwise too close to tell if one is within that margin. Signs are counted likewise. A percentage is null where the mean size is within the margin. Agreement between methods doesn't show that they're right.", "quantities": [{"quantity": "the monoclinic (P2₁/c) phase's energy over the polar phase's, in meV per formula unit", "methods_and_checks": ["DFT, from structures that the learned potential PET-MAD proposed. Each semilocal functional has its own relaxations, and any other method is a single point on those of r²SCAN+rVV10. The nearest checks against measurements follow, for r²SCAN+rVV10. The tetragonal phase's energy over the monoclinic's at 0 K, against the heats of that change in hot HfO2 and ZrO2: 28% too high on 2 values (mark 30%); the change is 98% off. This missed our marks. Whether the dopants with which one lab found a high remanent polarisation (Y, La, Sr, Ba, Nd, Sm and Er) favour polar over monoclinic HfO2, at 6.25%, more than those with a low one (Al, Ga, In, Mg, Co and Ni): 42 of 42 pairs go the right way. This met our marks. The order within either group wasn't tested. Which way HfO2's phases move with more Y, Sr, Ba, Mg or Ce, against experiment: 5 of 6 go the right way. This met our marks. The wrong one is Mg's."], "members": [{"member": "n = 0 (Hf16Zr16O64)", "r²SCAN+rVV10": -38.9, "r²SCAN": -55.7, "PBEsol": -56.4, "LDA": -44.2, "HSE06": -65.6}, {"member": "n = 1 (Hf15Zr15YPO64)", "r²SCAN+rVV10": -22.9, "r²SCAN": -39.7, "PBEsol": -41.3, "LDA": -28.8, "HSE06": -52.4}, {"member": "n = 2 (Hf14Zr14Y2P2O64)", "r²SCAN+rVV10": -36.6, "r²SCAN": -54.2, "PBEsol": -52.7, "LDA": -40.4, "HSE06": -68.4}, {"member": "n = 3 (Hf13Zr13Y3P3O64)", "note": "No value, as the polar phase relaxed to a structure nearer to the tetragonal phase."}], "agreement": {"margin": 2.0, "all methods": {"on_each_member's_sign": {"agree": 3, "disagree": 0}, "on_each_pair's_order": {"agree": 2, "disagree": 1}}, "r²SCAN against r²SCAN+rVV10": {"on_each_member's_sign": {"agree": 3, "disagree": 0}, "on_each_pair's_order": {"agree": 2, "disagree": 0, "too_close_to_tell": 1}, "mean_difference": -17.1, "mean_absolute_difference_as_percent_of_the_mean_size": 52.0, "mean_absolute_difference_in_changes_between_members_as_percent_of_their_mean_size": 5.0}, "PBEsol against r²SCAN+rVV10": {"on_each_member's_sign": {"agree": 3, "disagree": 0}, "on_each_pair's_order": {"agree": 3, "disagree": 0}, "mean_difference": -17.3, "mean_absolute_difference_as_percent_of_the_mean_size": 52.8, "mean_absolute_difference_in_changes_between_members_as_percent_of_their_mean_size": 14.4}, "LDA against r²SCAN+rVV10": {"on_each_member's_sign": {"agree": 3, "disagree": 0}, "on_each_pair's_order": {"agree": 3, "disagree": 0}, "mean_difference": -5.0, "mean_absolute_difference_as_percent_of_the_mean_size": 15.2, "mean_absolute_difference_in_changes_between_members_as_percent_of_their_mean_size": 13.1}, "HSE06 against r²SCAN+rVV10": {"on_each_member's_sign": {"agree": 3, "disagree": 0}, "on_each_pair's_order": {"agree": 2, "disagree": 1}, "mean_difference": -29.3, "mean_absolute_difference_as_percent_of_the_mean_size": 89.4, "mean_absolute_difference_in_changes_between_members_as_percent_of_their_mean_size": 31.9}}}, {"quantity": "the tetragonal (P4₂/nmc) phase's energy over the polar phase's, in meV per formula unit", "methods_and_checks": ["DFT, from structures that the learned potential PET-MAD proposed. Each semilocal functional has its own relaxations, and any other method is a single point on those of r²SCAN+rVV10. The nearest checks against measurements follow, for r²SCAN+rVV10. The tetragonal phase's energy over the monoclinic's at 0 K, against the heats of that change in hot HfO2 and ZrO2: 28% too high on 2 values (mark 30%); the change is 98% off. This missed our marks. Whether the dopants with which one lab found a high remanent polarisation (Y, La, Sr, Ba, Nd, Sm and Er) favour polar over monoclinic HfO2, at 6.25%, more than those with a low one (Al, Ga, In, Mg, Co and Ni): 42 of 42 pairs go the right way. This met our marks. The order within either group wasn't tested. Which way HfO2's phases move with more Y, Sr, Ba, Mg or Ce, against experiment: 5 of 6 go the right way. This met our marks. The wrong one is Mg's."], "members": [{"member": "n = 0 (Hf16Zr16O64)", "r²SCAN+rVV10": 53.9, "r²SCAN": 56.4, "PBEsol": 50.5, "LDA": 39.2, "HSE06": 54.2}, {"member": "n = 1 (Hf15Zr15YPO64)", "r²SCAN+rVV10": -25.7, "r²SCAN": -21.2, "PBEsol": -24.1, "LDA": -38.6, "HSE06": -23.6}, {"member": "n = 2 (Hf14Zr14Y2P2O64)", "note": "Its own record lists a doubt. The cell that is listed as tetragonal is so only on average. It has distorted with the cell's own period, and only 54% of the Hf and Zr that could have eight bonds keep them. An undistorted tetragonal phase would lie higher.", "r²SCAN+rVV10": -102.0, "r²SCAN": -97.5, "PBEsol": -94.1, "LDA": -105.5, "HSE06": -98.7}, {"member": "n = 3 (Hf13Zr13Y3P3O64)", "note": "No value, as the polar phase relaxed to a structure nearer to the tetragonal phase."}], "agreement": {"margin": 2.0, "all methods": {"on_each_member's_sign": {"agree": 3, "disagree": 0}, "on_each_pair's_order": {"agree": 3, "disagree": 0}}, "r²SCAN against r²SCAN+rVV10": {"on_each_member's_sign": {"agree": 3, "disagree": 0}, "on_each_pair's_order": {"agree": 3, "disagree": 0}, "mean_difference": 3.83, "mean_absolute_difference_as_percent_of_the_mean_size": 6.3, "mean_absolute_difference_in_changes_between_members_as_percent_of_their_mean_size": 1.3}, "PBEsol against r²SCAN+rVV10": {"on_each_member's_sign": {"agree": 3, "disagree": 0}, "on_each_pair's_order": {"agree": 3, "disagree": 0}, "mean_difference": 2.03, "mean_absolute_difference_as_percent_of_the_mean_size": 7.1, "mean_absolute_difference_in_changes_between_members_as_percent_of_their_mean_size": 7.2}, "LDA against r²SCAN+rVV10": {"on_each_member's_sign": {"agree": 3, "disagree": 0}, "on_each_pair's_order": {"agree": 3, "disagree": 0}, "mean_difference": -10.4, "mean_absolute_difference_as_percent_of_the_mean_size": 17.1, "mean_absolute_difference_in_changes_between_members_as_percent_of_their_mean_size": 7.2}, "HSE06 against r²SCAN+rVV10": {"on_each_member's_sign": {"agree": 3, "disagree": 0}, "on_each_pair's_order": {"agree": 3, "disagree": 0}, "mean_difference": 1.9, "mean_absolute_difference_as_percent_of_the_mean_size": 3.1, "mean_absolute_difference_in_changes_between_members_as_percent_of_their_mean_size": 1.9}}}, {"quantity": "the polar phase's gap, in eV", "methods_and_checks": ["DFT, from structures that the learned potential PET-MAD proposed. Each semilocal functional has its own relaxations, and any other method is a single point on those of r²SCAN+rVV10. The gap counts a defect's level. The nearest checks against measurements follow. The HSE06 gap, against a film of Hf0.5Zr0.5O2: 6% too high on 1 value (mark 10%). This met our marks."], "members": [{"member": "n = 0 (Hf16Zr16O64)", "r²SCAN+rVV10": 4.58, "r²SCAN": 4.58, "PBEsol": 4.03, "LDA": 4.05, "HSE06": 5.72}, {"member": "n = 1 (Hf15Zr15YPO64)", "r²SCAN+rVV10": 4.35, "r²SCAN": 4.36, "PBEsol": 3.83, "LDA": 3.83, "HSE06": 5.49}, {"member": "n = 2 (Hf14Zr14Y2P2O64)", "r²SCAN+rVV10": 4.32, "r²SCAN": 4.32, "PBEsol": 3.83, "LDA": 3.83, "HSE06": 5.47}, {"member": "n = 3 (Hf13Zr13Y3P3O64)", "note": "No value, as the polar phase relaxed to a structure nearer to the tetragonal phase."}], "agreement": {"margin": 0.03, "all methods": {"on_each_member's_sign": {"agree": 3, "disagree": 0}, "on_each_pair's_order": {"agree": 2, "disagree": 0, "too_close_to_tell": 1}}, "r²SCAN against r²SCAN+rVV10": {"on_each_member's_sign": {"agree": 3, "disagree": 0}, "on_each_pair's_order": {"agree": 2, "disagree": 0, "too_close_to_tell": 1}, "mean_difference": 0.00333, "mean_absolute_difference_as_percent_of_the_mean_size": 0.1, "mean_absolute_difference_in_changes_between_members_as_percent_of_their_mean_size": 3.8}, "PBEsol against r²SCAN+rVV10": {"on_each_member's_sign": {"agree": 3, "disagree": 0}, "on_each_pair's_order": {"agree": 2, "disagree": 0, "too_close_to_tell": 1}, "mean_difference": -0.52, "mean_absolute_difference_as_percent_of_the_mean_size": 11.8, "mean_absolute_difference_in_changes_between_members_as_percent_of_their_mean_size": 23.1}, "LDA against r²SCAN+rVV10": {"on_each_member's_sign": {"agree": 3, "disagree": 0}, "on_each_pair's_order": {"agree": 2, "disagree": 0, "too_close_to_tell": 1}, "mean_difference": -0.513, "mean_absolute_difference_as_percent_of_the_mean_size": 11.6, "mean_absolute_difference_in_changes_between_members_as_percent_of_their_mean_size": 15.4}, "HSE06 against r²SCAN+rVV10": {"on_each_member's_sign": {"agree": 3, "disagree": 0}, "on_each_pair's_order": {"agree": 2, "disagree": 0, "too_close_to_tell": 1}, "mean_difference": 1.14, "mean_absolute_difference_as_percent_of_the_mean_size": 25.9, "mean_absolute_difference_in_changes_between_members_as_percent_of_their_mean_size": 3.8}}}, {"quantity": "the barrier to uniform reversal by the tetragonal structure, in meV per formula unit", "methods_and_checks": ["DFT, from structures that the learned potential PET-MAD proposed. Each semilocal functional has its own relaxations, and any other method is a single point on those of r²SCAN+rVV10. A barrier is its top over the starting state, so it leaves out the larger climb from any lower structure on the way. Barriers have no measured values. The nearest checks against measurements follow, for r²SCAN+rVV10. The steepest slope of a uniform reversal's energy against its polarisation, on the route where it's least, against the coercive fields along c of (111) HfO2 films with Ce, Y or Zr: 7.7 times as large on 5 values (mark 50%). This missed our marks. Films switch by nuclei and moving walls."], "members": [{"member": "n = 0 (Hf16Zr16O64)", "r²SCAN+rVV10": 62.2, "r²SCAN": 61.1, "PBEsol": 59.2, "LDA": 56.9, "HSE06": 59.4}, {"member": "n = 1 (Hf15Zr15YPO64)", "note": "Its own record lists a doubt. The free path reaches the same state as the route by the tetragonal structure over a lower top whose rows are also in step, so that band's barrier may be only an upper bound. The rest of the free path needn't be uniform, though.", "r²SCAN": 30.8, "PBEsol": 23.9, "LDA": 23.2, "HSE06": 31.0}, {"member": "n = 2 (Hf14Zr14Y2P2O64)", "note": "No value, as the reversed state relaxed to a structure nearer to the tetragonal phase."}, {"member": "n = 3 (Hf13Zr13Y3P3O64)", "note": "No value, as the polar phase relaxed to a structure nearer to the tetragonal phase."}]}, {"quantity": "the barrier to uniform reversal across the cation planes, in meV per formula unit", "methods_and_checks": ["DFT, from structures that the learned potential PET-MAD proposed. Each semilocal functional has its own relaxations, and any other method is a single point on those of r²SCAN+rVV10. A barrier is its top over the starting state, so it leaves out the larger climb from any lower structure on the way. Barriers have no measured values. The nearest checks against measurements follow, for r²SCAN+rVV10. The steepest slope of a uniform reversal's energy against its polarisation, on the route where it's least, against the coercive fields along c of (111) HfO2 films with Ce, Y or Zr: 7.7 times as large on 5 values (mark 50%). This missed our marks. Films switch by nuclei and moving walls."], "members": [{"member": "n = 0 (Hf16Zr16O64)", "r²SCAN+rVV10": 148.2, "r²SCAN": 161.8, "PBEsol": 152.4, "LDA": 148.3, "HSE06": 181.5}, {"member": "n = 1 (Hf15Zr15YPO64)", "r²SCAN+rVV10": 155.8, "r²SCAN": 167.8, "PBEsol": 156.7, "LDA": 153.2, "HSE06": 187.7}, {"member": "n = 2 (Hf14Zr14Y2P2O64)", "note": "Its own record lists a doubt. In r²SCAN, the reversed state of the route across the cation planes distorted past our own limits for counting it as that phase, or changed its variant.", "r²SCAN+rVV10": 151.0, "PBEsol": 149.9, "LDA": 139.5, "HSE06": 182.0}, {"member": "n = 3 (Hf13Zr13Y3P3O64)", "note": "No value, as the polar phase relaxed to a structure nearer to the tetragonal phase."}], "agreement": {"margin": 2.0, "all methods": {"on_each_member's_sign": {"agree": 3, "disagree": 0}, "on_each_pair's_order": {"agree": 2, "disagree": 1}}, "PBEsol against r²SCAN+rVV10": {"on_each_member's_sign": {"agree": 3, "disagree": 0}, "on_each_pair's_order": {"agree": 2, "disagree": 1}, "mean_difference": 1.33, "mean_absolute_difference_as_percent_of_the_mean_size": 1.4, "mean_absolute_difference_in_changes_between_members_as_percent_of_their_mean_size": 69.7}, "LDA against r²SCAN+rVV10": {"on_each_member's_sign": {"agree": 3, "disagree": 0}, "on_each_pair's_order": {"agree": 2, "disagree": 1}, "mean_difference": -4.67, "mean_absolute_difference_as_percent_of_the_mean_size": 3.1, "mean_absolute_difference_in_changes_between_members_as_percent_of_their_mean_size": 152.6}, "HSE06 against r²SCAN+rVV10": {"on_each_member's_sign": {"agree": 3, "disagree": 0}, "on_each_pair's_order": {"agree": 2, "disagree": 0, "too_close_to_tell": 1}, "mean_difference": 32.1, "mean_absolute_difference_as_percent_of_the_mean_size": 21.1, "mean_absolute_difference_in_changes_between_members_as_percent_of_their_mean_size": 30.3}, "r²SCAN against r²SCAN+rVV10": {"on_each_member's_sign": {"agree": 2, "disagree": 0}, "on_each_pair's_order": {"agree": 1, "disagree": 0}, "mean_difference": 12.8, "mean_absolute_difference_as_percent_of_the_mean_size": 8.4, "mean_absolute_difference_in_changes_between_members_as_percent_of_their_mean_size": 21.1}}}, {"quantity": "the barrier on the lowest free path found, in meV per formula unit", "methods_and_checks": ["DFT, from structures that the learned potential PET-MAD proposed. Each semilocal functional has its own relaxations, and any other method is a single point on those of r²SCAN+rVV10. A barrier is its top over the starting state, so it leaves out the larger climb from any lower structure on the way. On a free path the rows of atoms needn't reverse in step, so its barrier depends on the cell's size. The main method is r²SCAN+rVV10. The other methods have only the saddle that is highest in the main one. Barriers have no measured values. The nearest checks against measurements follow, for r²SCAN+rVV10. The steepest slope of a uniform reversal's energy against its polarisation, on the route where it's least, against the coercive fields along c of (111) HfO2 films with Ce, Y or Zr: 7.7 times as large on 5 values (mark 50%). This missed our marks. Films switch by nuclei and moving walls."], "members": [{"member": "n = 0 (Hf16Zr16O64)", "r²SCAN+rVV10": 56.8, "r²SCAN": 61.4, "PBEsol": 56.3, "LDA": 55.9}, {"member": "n = 1 (Hf15Zr15YPO64)", "note": "Its rows are in step at its top.", "r²SCAN+rVV10": 25.4, "r²SCAN": 26.6, "PBEsol": 19.5, "LDA": 16.6, "HSE06": 27.7}, {"member": "n = 2 (Hf14Zr14Y2P2O64)", "note": "Not every route had a reversed state to search towards. Its own record lists a doubt. ", "r²SCAN": 106.4, "PBEsol": 96.2, "LDA": 96.6, "HSE06": 110.9}, {"member": "n = 3 (Hf13Zr13Y3P3O64)", "note": "No value, as the polar phase relaxed to a structure nearer to the tetragonal phase."}]}, {"quantity": "the polarisation that reverses by the tetragonal structure, in μC/cm²", "methods_and_checks": ["DFT, from structures that the learned potential PET-MAD proposed. Each semilocal functional has its own relaxations, and any other method is a single point on those of r²SCAN+rVV10. The nearest checks against measurements follow, for r²SCAN+rVV10. The polarisation by the tetragonal route, against spontaneous ones inferred from Y-doped HfO2 films: 12% off on 3 values (mark 20%). This met our marks. That polarisation, against √3 times the remanent one of (111) HfO2 films with Ce, Y or Zr: 2.1 times as large on 5 values (mark 20%); the changes are 46% off; 2 of 2 go the right way. This missed our marks. A remanent value counts only the part of a film that is polar and switches."], "members": [{"member": "n = 0 (Hf16Zr16O64)", "r²SCAN+rVV10": 53.8, "r²SCAN": 52.0, "PBEsol": 54.5, "LDA": 56.7}, {"member": "n = 1 (Hf15Zr15YPO64)", "r²SCAN+rVV10": 42.1, "r²SCAN": 40.4, "PBEsol": 43.0, "LDA": 45.0}, {"member": "n = 2 (Hf14Zr14Y2P2O64)", "note": "No value, as the reversed state relaxed to a structure nearer to the tetragonal phase."}, {"member": "n = 3 (Hf13Zr13Y3P3O64)", "note": "No value, as the polar phase relaxed to a structure nearer to the tetragonal phase."}], "agreement": {"margin": 0.3, "all methods": {"on_each_member's_sign": {"agree": 2, "disagree": 0}, "on_each_pair's_order": {"agree": 1, "disagree": 0}}, "r²SCAN against r²SCAN+rVV10": {"on_each_member's_sign": {"agree": 2, "disagree": 0}, "on_each_pair's_order": {"agree": 1, "disagree": 0}, "mean_difference": -1.75, "mean_absolute_difference_as_percent_of_the_mean_size": 3.6, "mean_absolute_difference_in_changes_between_members_as_percent_of_their_mean_size": 0.9}, "PBEsol against r²SCAN+rVV10": {"on_each_member's_sign": {"agree": 2, "disagree": 0}, "on_each_pair's_order": {"agree": 1, "disagree": 0}, "mean_difference": 0.8, "mean_absolute_difference_as_percent_of_the_mean_size": 1.7, "mean_absolute_difference_in_changes_between_members_as_percent_of_their_mean_size": 1.7}, "LDA against r²SCAN+rVV10": {"on_each_member's_sign": {"agree": 2, "disagree": 0}, "on_each_pair's_order": {"agree": 1, "disagree": 0}, "mean_difference": 2.9, "mean_absolute_difference_as_percent_of_the_mean_size": 6.0, "mean_absolute_difference_in_changes_between_members_as_percent_of_their_mean_size": 0.0}}}, {"quantity": "the polarisation that reverses across the cation planes, in μC/cm²", "methods_and_checks": ["DFT, from structures that the learned potential PET-MAD proposed. Each semilocal functional has its own relaxations, and any other method is a single point on those of r²SCAN+rVV10. The nearest checks against measurements follow, for r²SCAN+rVV10. The polarisation by the tetragonal route, against spontaneous ones inferred from Y-doped HfO2 films: 12% off on 3 values (mark 20%). This met our marks. That polarisation, against √3 times the remanent one of (111) HfO2 films with Ce, Y or Zr: 2.1 times as large on 5 values (mark 20%); the changes are 46% off; 2 of 2 go the right way. This missed our marks. A remanent value counts only the part of a film that is polar and switches."], "members": [{"member": "n = 0 (Hf16Zr16O64)", "r²SCAN+rVV10": 67.3, "r²SCAN": 68.5, "PBEsol": 67.0, "LDA": 66.7}, {"member": "n = 1 (Hf15Zr15YPO64)", "r²SCAN+rVV10": 74.2, "r²SCAN": 75.4, "PBEsol": 73.7, "LDA": 73.5}, {"member": "n = 2 (Hf14Zr14Y2P2O64)", "note": "Its own record lists a doubt. In r²SCAN, the reversed state of the route across the cation planes distorted past our own limits for counting it as that phase, or changed its variant.", "r²SCAN+rVV10": 81.3, "PBEsol": 81.1, "LDA": 78.5}, {"member": "n = 3 (Hf13Zr13Y3P3O64)", "note": "No value, as the polar phase relaxed to a structure nearer to the tetragonal phase."}], "agreement": {"margin": 0.3, "all methods": {"on_each_member's_sign": {"agree": 3, "disagree": 0}, "on_each_pair's_order": {"agree": 3, "disagree": 0}}, "PBEsol against r²SCAN+rVV10": {"on_each_member's_sign": {"agree": 3, "disagree": 0}, "on_each_pair's_order": {"agree": 3, "disagree": 0}, "mean_difference": -0.333, "mean_absolute_difference_as_percent_of_the_mean_size": 0.4, "mean_absolute_difference_in_changes_between_members_as_percent_of_their_mean_size": 2.1}, "LDA against r²SCAN+rVV10": {"on_each_member's_sign": {"agree": 3, "disagree": 0}, "on_each_pair's_order": {"agree": 3, "disagree": 0}, "mean_difference": -1.37, "mean_absolute_difference_as_percent_of_the_mean_size": 1.8, "mean_absolute_difference_in_changes_between_members_as_percent_of_their_mean_size": 15.7}, "r²SCAN against r²SCAN+rVV10": {"on_each_member's_sign": {"agree": 2, "disagree": 0}, "on_each_pair's_order": {"agree": 1, "disagree": 0}, "mean_difference": 1.2, "mean_absolute_difference_as_percent_of_the_mean_size": 1.7, "mean_absolute_difference_in_changes_between_members_as_percent_of_their_mean_size": 0.0}}}]}